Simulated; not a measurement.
{"formula": "Mn2As2O7", "space_group": "C2/m", "property": "relaxed structure and formation energy", "method": {"name": "r²SCAN+U (U = 1.7 eV on Mn)", "program": "dft", "known_error": "On oxides and halides with a U in our tests, it missed measured formation enthalpies by 0.03 eV per atom and volumes by 1% on average. Its competing phases and elements may have used any of our builds. Put on one zero, their energies agreed within 0.13 meV per atom in nine of ten, but about one magnetic run in fifty ended in another state."}, "notes": ["A learned potential took the relaxation's first steps, and DFT finished it. No distortion of lower symmetry was looked for, except any that an order of spins or orbitals brings, so the crystal may be unstable against one.", "The hull is built from a list of measured and predicted phases of these elements, in the same method. Most of those were relaxed by a learned potential and then loosely by DFT, which in a few left the potential's cell as it was.", "The energies of the metals with a U, and of O₂, F₂ and Cl₂, each have a shift that is fitted to measured formation enthalpies.", "A label such as O1 counts that element's sites, in the structure's order.", "The formation energy is relative to Mn's fitted energy, black As (not its usual form) and O₂'s fitted energy.", "Its gap is called direct or indirect in the zone of the magnetic cell, which is twice as large as the crystal's primitive cell and folds its bands.", "In our tests on oxides of divalent Mn or Ni, the gap in r²SCAN with a U was mostly too narrow, by up to 1.8 eV.", "r²SCAN+U can choose the wrong magnetic order, or give one to a crystal that really has none."], "caution": "Some of these results are doubtful; see the notes after them.", "values": {"formation_energy_eV_per_atom": -1.753, "energy_above_hull_meV_per_atom": 0, "band_gap_eV": 2.41, "gap_is_direct": true, "least_direct_gap_eV": 2.41, "density_g_per_cm3": 4.41, "volume_Å3_per_atom": 12.72, "magnetic_order": "antiferromagnetic", "kind_of_order_is_decided_in_this_method": true, "net_moment_μB_per_formula_unit": 0.0, "dimensions_of_bonding": 3, "is_polar": false, "nearest_neighbours_Å": {"As–O": 1.68, "Mn–O": 2.13}, "neighbours": {"Mn": "6 O (2 at 2.13, 2 at 2.18 and 2 at 2.28 Å)", "As": "4 O (3 at 1.68 and 1 at 1.72 Å) [AsO₄ tetrahedron, angles 103 to 114°]", "O1": "2 As at 1.72 Å (180° apart)", "O2": "1 As at 1.68 Å and 2 Mn at 2.18 Å", "O3": "1 As at 1.68 Å and 2 Mn at 2.13 and 2.28 Å"}, "shortest_distances_of_other_pairs_Å": {"Mn–Mn": 3.39}, "lowest_mixture_of_other_formulas": [{"formula": "Mn3(AsO4)2", "space_group": "P2_1/c", "share_of_atoms": 0.591, "formation_energy_eV_per_atom": -1.819}, {"formula": "MnAs2O6", "space_group": "P-31m", "share_of_atoms": 0.409, "formation_energy_eV_per_atom": -1.639, "structure_is_from": "the Materials Project"}], "energy_above_that_mixture_meV_per_atom": -8}, "measured": ["Measured at 295 K: a = 6.745 Å, b = 8.756 Å, c = 4.800 Å and β = 102.72° (Weil and Stöger, Acta Crystallographica B, 2010; COD 2104871). The relaxed volume is 1.2% larger. In the measured cell, the relaxed fractional coordinates put every atom within 0.02 Å of its measured place.", "The measured magnetic order is antiferromagnetic, by neutron diffraction, on a powder, at low temperature (Buckley et al., Journal of Solid State Chemistry, 1995).", "The measured Néel temperature is 8.5 K, by magnetic susceptibility (Buckley et al., Journal of Solid State Chemistry, 1995).", "The measured Weiss temperature is −28 K, by magnetic susceptibility (Buckley et al., Journal of Solid State Chemistry, 1995).", "A real order can be non-collinear, or repeat over a longer distance than any of the few arrangements that are calculated.", "Measured: volume 12.57 Å³/atom (295 K, diffraction)."], "structure": {"cell": {"a": 6.78, "b": 8.774, "c": 4.822, "beta": 102.72}, "sites": [["Mn", "4g", 0, 0.3069, 0], ["As", "4i", 0.2308, 0, 0.4055], ["O", "2c", 0, 0, 0.5], ["O", "4i", 0.3949, 0, 0.7213], ["O", "8j", 0.2346, 0.1592, 0.2149]], "relaxed_in": "r²SCAN+U (U = 1.7 eV on Mn)", "before_relaxation": {"source": "a measured one from the Crystallography Open Database", "space_group": "C2/m", "cell": {"a": 6.745, "b": 8.756, "c": 4.8, "beta": 102.72}, "sites": [["Mn", "4g", 0, 0.3073, 0], ["As", "4i", 0.2281, 0, 0.4066], ["O", "2c", 0, 0, 0.5], ["O", "4i", 0.3931, 0, 0.7208], ["O", "8j", 0.2327, 0.1587, 0.2164]]}}, "notes_on_the_results": {"notes": ["Through its 6 O, Mn shares edges with 3 Mn, and corners with 6 As. Through its 4 O, As shares corners with 6 Mn and 1 As (As–O–As 180°).", "Another structure of this formula, one from the Materials Project in space group C2, is level with the crystal, and has nearly the same volume.", "The relaxed crystal is itself among the listed phases, one from the Materials Project, and the Materials Project or the COD lists a sample in its space group.", "In rougher runs, whose k-points may differ, another magnetic order lies only 1.4 meV per Mn above the one that is given, and has a gap in r²SCAN+U that is about 0.3 eV narrower.", "Occupations of the d shells' natural orbitals, out of 1 for each spin, with U = 1.7 eV on Mn: Mn, majority 1.00 × 2, 0.99 × 3 and minority 0.08, 0.07, 0.03 × 2, 0.02."]}, "run_times": {"relaxation_and_ground_state": ["r²SCAN+U single point, 13 runs (spin-polarised): from 6 s (11 atoms, 80 k-points, light settings) to 13 s (22 atoms, 40 k-points, light settings) on 4 vCPUs (AMD EPYC), summing to 1.8 min.", "r²SCAN+U single point, 6 runs (spin-polarised): from 6 s (22 atoms, 40 k-points, light settings) to 17 s (22 atoms, 144 k-points) on 16 vCPUs, summing to 57 s.", "r²SCAN+U relaxation (11 atoms, 75 k-points, spin-polarised, 6 steps): 10 s on 16 vCPUs (AMD EPYC).", "r²SCAN+U single point with band energies, 2 runs (22 atoms, 144 k-points, spin-polarised): 14 s (bands at 5 k-points) and 33 s (bands at 74 k-points) on 16 vCPUs (AMD EPYC).", "Together these used 38 vCPU-minutes."]}}